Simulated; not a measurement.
{"formula": "CaRh3B2", "space_group": "P6/mmm", "property": "pair of antisites", "of": {"defect": "B and Ca on each other's sites", "ends_as": "another defect, in which an exchanged atom lies far from the site that it was given", "charge": 0}, "method": {"name": "r²SCAN supercell, relaxed in a fixed cell", "program": "dft", "known_error": "It wasn't checked against measurement; in our tests larger cells changed it by up to 0.52 eV, and may change it by more where the two atoms aren't neighbours or leave their sites."}, "notes": ["Two nearby atoms of unlike elements, from among B, Ca and Rh, were exchanged in a supercell of 54 atoms that repeats every 9.6 Å, and all atoms were relaxed in the fixed cell."], "caution": "Some of these results are doubtful; see the notes after them.", "values": {"energy_to_exchange_two_nearby_atoms_eV": 5.14}, "structure": {"cell": {"a": 5.56, "c": 2.914}, "sites": [["Ca", "1a", 0, 0, 0], ["Rh", "3g", 0.5, 0, 0.5], ["B", "2c", "1/3", "2/3", 0]], "relaxed_in": "r²SCAN", "starting_structure": "a measured one from the Crystallography Open Database"}, "ground_state": {"method": "r²SCAN", "program": "dft", "energy_above_hull_meV_per_atom": 0, "magnetic_order": "none"}, "notes_on_the_results": {"notes": ["The cheapest pair that stays exchanged is B–Ca (4.34 Å), whose exchange takes 5.14 eV.", "The exchanged Ca ends 1.6 Å and the exchanged B ends 1.5 Å from the site that it was given, so the energy is that of what the swap turns into, and not of a plain pair of antisites. The distances that shorten by 0.4 Å or more, to under 3.6 Å, are 1 B–Rh from 3.14 to 1.97 Å, 1 Ca–Rh from 5.18 to 2.89 Å, 2 Ca–Rh from 4.49 to 2.98 Å, 3 B–Rh from 3.14 to 2.13 Å, 2 Rh–Rh from 4.03 to 2.86 Å, 1 Ca–Ca from 4.34 to 3.56 Å and 11 more, which may include new bonds. In all, 2 B, 1 Rh and 1 Ca move by 0.8 to 2.2 Å.", "A learned potential (PET-OMat) gave DFT its first guesses, and looked for other minima only for other pairs. Also relaxed: Ca–Rh (3.14 Å), 0.63 eV higher; B–Rh (4.66 Å), 1.71 eV higher. Part of that comparison is only on the relaxation's coarser k-points. B–Rh (2.17 Å), B–Ca (3.21 Å) and B–Rh (4.49 Å) don't count, since on relaxing one of the two atoms goes back to its own site, or to another site of its element, or a like atom takes the site that it left. But the exchange of B–Rh (4.49 Å) then leaves another defect, with an atom of B 1.4 Å from the nearest B site. That takes only about 2.9 eV, on the relaxation's k-points and with no further check, so the crystal may disorder more easily than its swap suggests."]}, "run_times": {"this_property": ["The learned potential PET-OMat, relaxations of a supercell with an antisite pair, 2 runs (54 atoms, 3 defect positions): 64 to 71 s each on 16 vCPUs.", "r²SCAN relaxation in a fixed cell, 8 runs (54 atoms, 25 k-points): from 36 s (5 steps) to 4.1 min (16 steps) on 16 vCPUs (Intel Xeon), summing to 14 min.", "r²SCAN single point, 15 runs: from 12 s (6 atoms, 1,944 k-points) to 9.5 min (54 atoms, 6×6×6 k-mesh) on 16 vCPUs, summing to 36 min.", "r²SCAN single point (6 atoms, 225 k-points): 13 s on 4 vCPUs (Intel Xeon).", "Together these used 14 vCPU-hours.", "Its runs, timed or not, include those on the perfect crystal."]}}